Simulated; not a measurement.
{"step": "O2* → 2 O*", "covered_by": "CH2CHCH2*, 3 in the cell, or 2.9 a nm²", "face": "Ru(0001)", "about": "Part of a network of reactions for the thermal atomic layer deposition of Ru on itself. The slab was cut from the crystal at rev-vdW-DF2's lattice (a = 2.711, c = 4.276 Å), and is 6.4 Å thick, with its lowest 50% of atoms held. In rev-vdW-DF2's tests of this slab with Cl, CO and an adatom, a finer k-mesh than the energies' moved an energy of adsorption by up to 0.01 eV (0.5%), a wider cell (where the site was the same) by 0.01 eV (0.6%), and more held layers by 0.07 eV (3.3%), where the percentages are of those energies' mean size.", "method": "Plane-wave PAW DFT in our DFT code. rev-vdW-DF2 made the structures and vibrations, from starts that learned potentials proposed, and r²SCAN+rVV10, optB88-vdW and RPBE are single points on those structures. optB88-vdW is close kin to rev-vdW-DF2, so their agreement shows little. RPBE has no dispersion, so it binds large fragments too weakly, to the slab and to each other. A star marks what is adsorbed. Energies are electronic, with no zero-point energy unless they say so. PET-MAD ran with D3 dispersion. The slab is Ru64, with its lowest 32 atoms held, in a cell of 1.02 nm² by 22.5 Å, with a dipole correction. Its k-mesh is 2×2 shifted for structures and 3×3 shifted for energies, which are extrapolated from a Gaussian smearing of 0.2 eV. Each energy had a search for lower electronic states. rev-vdW-DF2's also tested for a magnet, and the other methods have spin only where it found one. In a bond or a structure the slab's atoms are marked (s) and the layer's (l), and z is from the slab's highest atom under the layer alone. Atoms count as bonded within 1.22 times the sum of their covalent radii plus 0.1 Å, and hollows of different stacking aren't told apart. Wavenumbers are with the slab held still, so by the reduced mass the stretch of a bond to one of its atoms is too low, by up to about half where that atom is much the lighter. The layer is held still too, so the stretch of a heavy atom's bond to one of its light atoms can be several times too low. The layer's copies are spectators, and whatever the equation names is added to them. Every structure has that same count, which stay whole on the slab but are arranged anew, and its energy is taken against the layer alone, as its own search arranged it, which needn't be the lowest way. What is added can squeeze the spectators into the rest of a small cell, which can cost more than on a wide face at this coverage. Only a metal atom that is added, bare or in a complex, may bond to spectators, and not if one of its ligands is their like. Any other bond to one counts as another species, and so as another step. Whether such a layer would form, or last at a process's temperature, isn't tested here. Each reactant and product is at its lowest found, in a cell of its own with the whole layer. But O2* was sought by landing the free molecule, so a lower form may lie behind a barrier. A path may pass through such a form, and the values still count from the given one.", "the_layer_alone_in_rev-vdW-DF2": {"copies_by_their_bonds": {"C to 1 Ru (×3)": 2, "C to 1 Ru; C to 2 Ru (×2)": 1}}, "search": "The learned potential PET-MAD began 18 scans and 40 guesses with the bonds half made, tried tops in 112 further arrangements of the spectators, and refined the lowest. DFT tried 4 of its lowest paths, and a lower one may exist. Moves between sites, of the spectators too, are taken to be faster than the step.", "known_errors": ["Against 15 barriers of small molecules on Ru, Rh, Ir and NiAl, derived from measurements (three are those of functionals that match molecular beams, one of them RPBE), the mean absolute error was 0.41 eV (46% of the mean size) in rev-vdW-DF2, 0.50 (55%) in r²SCAN+rVV10, 0.35 (39%) in optB88-vdW and 0.16 (18%) in RPBE. On average rev-vdW-DF2 put the 7 from the gas 0.56 eV (77%) too low, the 5 splittings on the surface 0.29 eV (31%) too low and the 3 recombinations 0.28 eV (22%) too high. In rev-vdW-DF2, 29 differences between them of over 0.2 eV (0.87 on average) were 58% off, and 86% had the right sign. So rev-vdW-DF2 missed our pass mark (0.2 eV and 25%, with differences under 50% off and 85% right in sign). RPBE met it. Trends between faces are barely tested. No measured case had a halogen, a precursor or a large ligand, or was on Mo or a silicide.", "That check is of clean faces. Among spectators only two values were checked, water's binding among O on Ru and CO's barrier to burning among O on Rh (with 0.44 of a layer, against the measured 0.5), and the mean absolute error was 0.18 eV (20% of the mean size) in rev-vdW-DF2, 0.33 (37%) in r²SCAN+rVV10, 0.18 (21%) in optB88-vdW and 0.27 (30%) in RPBE. These are too few for a pass.", "A lower arrangement may exist. A fragment that is no step's reactant has seldom had such a start.", "Of 161 random states and tops on covered faces, a search twice as long from another seed found one lower by over 0.1 eV for 29 (18%), by 1.12 eV at most, and only a higher one for 25. It found one for 1 of the 2 that had none.", "In 14 random cases with no spin in the narrower cells, VASP's r²SCAN+rVV10 gave the saddles' heights over their two ends within 0.008 eV of this program's on average (1.0% of their mean size), and 0.04 eV at worst."], "outcome": "On the lowest proposed path DFT found no saddle, and its start relaxed straight to the products. The top is no stationary point: DFT relaxed it with its reacting coordinates held where PET-MAD's path was highest, and with springs on any other bond within the adsorbate that was about to part.", "reaction_energy_eV": {"covered": {"rev-vdW-DF2": -3.75, "r²SCAN+rVV10": -3.96, "optB88-vdW": -3.88, "RPBE": -3.78, "range": "0.21 eV, 5% of their mean size (0.21 eV without RPBE)", "signs": "agree"}}, "in_rev-vdW-DF2": {"apart": {"O2*": "O to 1 Ru (×2)", "O*": "O to 3 Ru"}, "along_the_path": {"top": {"eV_against_the_top_on_the_structures_mesh": 0.0, "parting_O1–O2_Å": 1.51, "bonded": "O to 1 Ru; O to 2 Ru"}, "after": {"eV_against_the_top_on_the_structures_mesh": -1.99, "parting_O1–O2_Å": 2.98, "bonded": "O to 1 Ru; O to 3 Ru"}}, "at_the_top": {"bonds_to_the_slab_Å": {"O1–Ru(s)": [1.98], "O2–Ru(s)": [2.13, 2.13]}, "own_bonds_Å": {"O1–O2": 1.51}, "bader_charge_e": -1.01, "bader_charges_e": {"O1": -0.5, "O2": -0.52}, "work_function_eV": {"the_layer_alone": 3.92, "with_it": 4.2}, "wavenumbers_cm-1": "182 193 241 294 446 536", "to_the_nearest_spectators_Å": ["O1–H(l) 2.31", "O1–H(l) 2.42", "O2–H(l) 2.58"], "structure_Å": "O1 0.00 0.00 1.82; O2 -1.22 0.87 1.63; Ru(s) 0.65 -0.18 -0.04; Ru(s) -2.01 -0.12 -0.09; Ru(s) -0.73 2.15 -0.01; H(l) 1.25 1.79 2.57; H(l) 1.78 -1.49 2.52; H(l) -3.62 0.44 2.47"}}, "notes": ["On the clean face's lowest proposed path DFT found no saddle, as it only falls towards the products, so there is no top to compare.", "Where a top lies below the reactants or the products, the barrier is only the rise to the higher of those."], "doubts": ["The barrier to getting through the layer from the gas has no estimate here, and may be what limits this step.", "Some of these results are doubtful; see the notes after them."], "notes_on_the_results": {"doubts": ["In rev-vdW-DF2 4 of 6 starts of O2* didn't stay as they were. The lowest of those became 2 O*, 3.53 eV below the given state, which may be short-lived."]}, "run_times": ["a search for a fragment's layers with the learned potential PET-MAD (136 atoms): 3,846 s on 16 vCPUs (AMD EPYC).", "anneals by molecular dynamics, and relaxations with a learned potential, and not DFT (88 atoms): 125 s on one shared H100.", "relaxations with a learned potential, and not DFT (88 atoms): 2 s on one shared H100.", "rev-vdW-DF2 relaxation of a slab in our DFT code, 4 runs (88 atoms): 64 to 194 s each on 16 vCPUs (AMD EPYC).", "rev-vdW-DF2 single point on a slab in our DFT code, with a search for lower electronic states, 4 runs (88 to 90 atoms): 33 to 490 s each on 16 vCPUs (AMD EPYC, Intel Xeon).", "a search for a fragment's poses with the learned potential PET-MAD (66 atoms): 117 s on 16 vCPUs (AMD EPYC).", "a search for a step's saddles with the learned potential PET-MAD, 2 runs (66 to 90 atoms): 475 to 1,255 s each on 16 vCPUs (AMD EPYC).", "a search for a fragment's poses among spectators with the learned potential PET-MAD (90 atoms): 328 s on 16 vCPUs (Intel Xeon).", "rev-vdW-DF2 search for a saddle and its ends in our DFT code, with the learned potential PET-MAD choosing the steps (90 atoms): 1,103 s on 16 vCPUs (AMD EPYC).", "r²SCAN+rVV10 single point on a slab in our DFT code, with a search for lower electronic states, 2 runs (88 to 90 atoms): 129 to 179 s each on 16 vCPUs (AMD EPYC, Intel Xeon).", "optB88-vdW single point on a slab in our DFT code, with a search for lower electronic states, 2 runs (88 to 90 atoms): 106 to 222 s each on 16 vCPUs (Intel Xeon).", "RPBE single point on a slab in our DFT code, with a search for lower electronic states, 2 runs (88 to 90 atoms): 78 to 127 s each on 16 vCPUs (Intel Xeon).", "rev-vdW-DF2 force constants of an adsorbate by finite differences in our DFT code (90 atoms): 223 s on 16 vCPUs (Intel Xeon)."]}